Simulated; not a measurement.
{"formula": "C12H15NO6", "space_group": "P2_1", "property": "effective masses", "method": {"name": "r²SCAN+rVV10 without spin–orbit coupling or phonons, as the bare bands' conductivity masses, averaged over each edge's carriers at 300 K", "program": "The DFT code and BoltzTraP2 26.3.1"}, "notes": ["A carrier's mass is the harmonic mean over directions.", "The distance to the next band is the least at one k-point, among the states within 0.1 eV of the edge.", "A density-of-states mass gives the effective density of states at 300 K, and can lie under the conductivity mass where a band isn't parabolic.", "Values are capped at 50 mₑ. A heavier mass is only rough, and the interpolation's noise can make it far too light.", "Coordinates of k are in the reciprocal axes of the conventional cell.", "The remaining notes are on the crystal's structure and ground state.", "In a crystal of molecules, the gap in r²SCAN+rVV10 was typically 35 to 45% narrower than by G₀W₀ in our tests."], "caution": "Some of these results are doubtful; see the notes after them.", "structure": {"cell": {"a": 8.376, "b": 8.913, "c": 8.944, "beta": 114.55}, "sites": [["C", "2a", -0.0087, 0, 0.2712], ["C", "2a", 0.0116, 0.7425, 0.5875], ["C", "2a", 0.1076, 0.6112, 0.2604], ["C", "2a", 0.1084, 0.6125, 0.6832], ["C", "2a", 0.148, 0.3806, 0.1519], ["C", "2a", 0.1622, 0.2538, 0.464], ["C", "2a", 0.1646, 0.0125, 0.3207], ["C", "2a", 0.2694, 0.1396, 0.4239], ["C", "2a", 0.2852, 0.2612, 0.1689], ["C", "2a", 0.3855, 0.2102, 0.3472], ["C", "2a", 0.4161, 0.2735, 0.9709], ["C", "2a", 0.4328, 0.8258, 0.0639], ["H", "2a", -0.0054, 0.5634, 0.2737], ["H", "2a", 0.0819, 0.4051, 0.8006], ["H", "2a", 0.0634, 0.6782, 0.1484], ["H", "2a", 0.0881, 0.8262, 0.5581], ["H", "2a", 0.1865, 0.6778, 0.3676], ["H", "2a", 0.235, 0.3467, 0.5411], ["H", "2a", 0.2166, 0.168, 0.0891], ["H", "2a", 0.2386, 0.9284, 0.288], ["H", "2a", 0.3126, 0.0879, 0.7422], ["H", "2a", 0.3284, 0.8782, 0.9587], ["H", "2a", 0.38, 0.7302, 0.105], ["H", "2a", 0.4562, 0.3055, 0.4226], ["H", "2a", 0.4842, 0.9069, 0.1645], ["H", "2a", 0.4821, 0.1265, 0.3502], ["H", "2a", 0.5134, 0.3819, 0.1922], ["O", "2a", -0.0057, 0.3736, 0.0589], ["O", "2a", 0.2225, 0.4935, 0.2547], ["O", "2a", 0.2664, 0.5963, 0.72], ["O", "2a", 0.2974, 0.1929, 0.8725], ["O", "2a", 0.3149, 0.0061, 0.6644], ["O", "2a", 0.4025, 0.0809, 0.5758], ["N", "2a", 0.4114, 0.3197, 0.1113]], "relaxed_in": "r²SCAN+rVV10", "starting_structure": "a measured one from the Crystallography Open Database"}, "values": {"electron_mass_mₑ": 38, "electron_masses_by_direction_mₑ": {"at 7° from a": 26, "along b": 28, "at 7° from the normal to the ab plane": "over 50"}, "electron_density_of_states_mass_mₑ": 20, "effective_density_of_conduction_states_at_300_K_per_cm3": 2.2e+21, "conduction_bottom_at": "zone-boundary point k = (0.5, 0, 0)", "distance_to_the_next_conduction_band_eV": 0.0, "hole_mass_mₑ": 38, "hole_masses_by_direction_mₑ": {"along b": 19, "at 9° from [101]": 41, "at 5° from [10−1]": "over 50"}, "hole_density_of_states_mass_mₑ": 18, "effective_density_of_valence_states_at_300_K_per_cm3": 2e+21, "valence_top_at": "zone-boundary point k = (0, 0, 0.5)", "distance_to_the_next_valence_band_eV": 0.0}, "ground_state": {"method": "r²SCAN+rVV10", "program": "dft", "energy_above_hull_meV_per_atom": 304, "magnetic_order": "none"}, "notes_on_the_results": {"notes": ["The conduction band comes within 0.02 eV of its bottom at the zone-boundary point k = (0, 0, 0.5) too.", "Electrons, whose edge lies at the zone-boundary point k = (0.5, 0, 0): 26.4 mₑ at 7° from a, 27.5 along b and 190 at 7° from the normal to the ab plane, with a harmonic mean of 37.8. Their band comes within 0.02 eV of that edge at the zone-boundary point k = (0, 0, 0.5), where the gap counts as direct. Their density-of-states mass, with all bands and valleys, is 19.6 mₑ. At the edge's own wavevector, the next band lies 0.03 eV higher. Among the states within 0.1 eV of the edge, that vertical distance falls to zero.", "Holes, whose edge lies at the zone-boundary point k = (0, 0, 0.5): 19.1 mₑ along b, 40.8 at 9° from [101] and 340 at 5° from [10−1], with a harmonic mean of 37.5. Their density-of-states mass, with all bands and valleys, is 18.3 mₑ. At the edge's own wavevector, the next band lies 0.04 eV lower. Among the states within 0.1 eV of the edge, that vertical distance falls to zero.", "HSE06 puts the conduction bottom near k = (0.2, 0, 0.2), so the electrons' masses may differ from these.", "HSE06 puts the valence top near k = (0.2, 0, 0.2), so the holes' masses may differ from these."], "on_the_method": {"known_error": "We have no test on crystals of molecules or on bands as narrow as its electrons' and holes', whose masses depend strongly on the functional, and whose real carriers often hop as small polarons."}}, "run_times": {"this_property": ["r²SCAN+rVV10 single point with band energies, 5 runs (68 atoms, 16 k-points): from 10 s (bands at 32 k-points) to 3.4 min (bands at 320 k-points) on 16 vCPUs, summing to 5.4 min.", "BoltzTraP2, band interpolation and Boltzmann transport (68 atoms, 8 bands, 132 irreducible k-points): 3 s on 4 vCPUs (AMD EPYC).", "Together these used 87 vCPU-minutes."]}}